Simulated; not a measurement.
{"material": "amorphous Al₄₀Hf₃₀Si₃₀ oxide", "nominal_atomic_percent": {"Al": 14.29, "Hf": 10.71, "O": 64.29, "Si": 10.71}, "how_its_cells_were_made": "The learned potential PET-MAD-S 1.6 cooled 6 melts of about 98 atoms (starting temperature 4100 to 4500 K) at 90 to 99 K/ps, with its pressure corrected to DFT's, to 45% of their starting temperature, and then to 300 K in a few ps. VASP, in r²SCAN+rVV10 without spin, then relaxed each glass's atoms and volume at 0 K. Springs kept the hot anions from pairing. So fast a quench leaves more disorder than a real glass has, and the composition may really crystallise or unmix.", "cells": 6, "density": {"method": "The volume that VASP's r²SCAN+rVV10 gave after the learned potential's quench.", "known_error": "It was 4% from the measured density (root mean square) in 45 oxide glasses and dense films.", "g_per_cm3": 4.9}, "thermal_conductivity": {"method": "Calculated by the harmonic theory of Allen and Feldman, in r²SCAN+rVV10 without spin, by our plane-wave PAW DFT code. That relaxed each cell's atoms again at its volume, to 0.003 eV/Å, and found its force constants by perturbation theory, at 500 eV and Γ. They were interpolated to 4×4×4 wavevectors, with the long-ranged forces of the Born charges. A mode's diffusivity sums its couplings to the others by the heat flux, and we gave that sum's delta function a Gaussian's standard deviation of 1.4 meV, which is four spacings of the lower half of the modes. The modes have Bose–Einstein statistics, and the structure is frozen at every temperature. Anharmonicity, the long free paths of sound waves, any electrons' heat and a film's interfaces are left out.", "known_error": "It usually reads low, and it failed its check on films. For about 55 bulk oxide glasses at room temperature, it gave a median 0.8 of the measured value, and 0.65 to 1.1 for eight in ten. About a quarter of those were measured as diffusivities, which we multiplied by our own heat capacities. For 19 oxide and nitride films the median was 0.8 too, but that range was 0.5 to 1.6, and it predicted the changes between one laboratory's films no better than assuming none. In–Zn and In–Ga–Zn oxides read 0.45 to 0.75, and no oxide of Hf or Zr could be checked. Other temperatures are nearly unchecked, and the cold values can be much lower still, as Si₃N₄'s was at 100 K.", "numerical_tests": "In tests on three to fourteen oxide cells each, other k-points, a higher cutoff or HSE06 moved the value at 300 K by under 2%. Twice the atoms moved Al₂O₃'s by 2%, and SiO₂'s by −1 ± 8%. VASP's force constants, with our own sum, agreed within 3% in two cells.", "at_300_k_w_per_m_k": 0.79, "its_standard_error_over_the_cells": 0.02, "by_cell_at_300_k_w_per_m_k": {"1": 0.786, "2": 0.723, "3": 0.851, "4": 0.804, "5": 0.833, "6": 0.745}, "thermal_diffusivity_at_300_k_mm2_per_s": 0.354, "by_temperature_w_per_m_k": {"100 K": 0.359, "150 K": 0.515, "200 K": 0.634, "250 K": 0.723, "300 K": 0.79, "400 K": 0.88, "500 K": 0.933, "600 K": 0.967}}, "minimum_thermal_conductivity": {"method": "Cahill and Pohl's formula, for comparison, with the speeds of sound from Voigt's averages of VASP's r²SCAN+rVV10 elastic constants. For those a learned potential proposed how the ions follow a strain.", "known_error": "For about 75 oxides and nitrides, the value at 300 K was a median 1.0 times the measured one, and 0.7 to 1.6 for eight in ten. Such cells' Young's moduli average about a fifth under the measured ones, so the speeds are probably a tenth low.", "longitudinal_and_transverse_speeds_km_per_s": [5.45, 3.01], "at_300_k_w_per_m_k": 1.0, "at_high_temperature_w_per_m_k": 1.2}, "thermodynamics": {"method": "Our harmonic sums over the same r²SCAN+rVV10 modes of our DFT code, at constant volume.", "known_error": "They weren't checked against measurements. They leave out anharmonicity, expansion, the glass transition and the configurational entropy.", "heat_capacity_j_per_g_k": {"100 K": 0.164, "150 K": 0.26, "200 K": 0.34, "250 K": 0.405, "300 K": 0.456, "400 K": 0.529, "500 K": 0.575, "600 K": 0.604}, "vibrational_entropy_at_300_k_j_per_k_and_mole_of_atoms": 15.9, "zero_point_energy_mev_per_atom": 87.8}, "vibrations": {"method": "Our sums over the same harmonic r²SCAN+rVV10 modes and Allen–Feldman diffusivities of our DFT code, with the cells pooled. A participation ratio is 1 where all atoms share a mode's energy equally.", "known_error": "They weren't checked against measurements. In four cells of various glasses, VASP's wavenumbers agreed within about 5 cm⁻¹ (root mean square). So small a cell describes the lowest band poorly, and overstates a localised mode's participation ratio.", "columns": ["per cent of the modes", "their mean diffusivity in mm²/s", "per cent of the conductivity at 300 K", "their mean participation ratio at Γ", "per cent of the infrared intensity at Γ, by the Born charges of every cell"], "by_wavenumber_per_cm": {"0 to 100": [6.4, 0.631, 17.0, 0.18, 0.5], "100 to 200": [13.6, 0.416, 23.1, 0.33, 2.6], "200 to 300": [14.0, 0.364, 19.3, 0.43, 5.1], "300 to 400": [13.0, 0.324, 14.4, 0.41, 8.7], "400 to 500": [11.9, 0.298, 10.5, 0.39, 12.2], "500 to 600": [10.4, 0.257, 6.6, 0.33, 11.7], "600 to 700": [8.3, 0.261, 4.4, 0.27, 13.1], "700 to 800": [6.3, 0.206, 2.1, 0.19, 9.6], "800 to 900": [5.0, 0.158, 1.0, 0.13, 11.3], "900 to 1000": [5.0, 0.173, 0.8, 0.13, 10.5], "1000 to 1100": [4.1, 0.176, 0.5, 0.1, 9.1], "1100 to 1200": [1.7, 0.174, 0.2, 0.05, 4.9], "1200 to 1300": [0.2, 0.033, 0.0, 0.02, 0.6]}}, "dielectric_response": {"method": "Perturbation theory in r²SCAN+rVV10 by our DFT code, on a shifted 2×2×2 mesh, with the ions' part from the harmonic modes at Γ. One soft mode can dominate that part in a cell, so these are medians over every cell.", "known_error": "These weren't themselves checked against measurements. In 356 oxide cells both constants were a median 2% above those of a method in VASP, whose static constant erred by about 25% against measured oxides. That one was 1.6 to 1.8 times too high for five of nine films with much La or Zr, and only 0.4 to 0.6 of the four highest measured constants, those of Nb₂O₅, SrTa₂O₆, LaLuO₃ and a bismuth borate.", "electronic_dielectric_constant": 3.08, "static_dielectric_constant": 9.44, "mean_born_charges_e": {"Al": 2.87, "Hf": 4.47, "O": -1.95, "Si": 3.37}}, "run_times": ["r²SCAN+rVV10 relaxation, perturbation theory with a field and Allen–Feldman sums in our DFT code, 6 runs (98 to 101 atoms): 358 to 549 s each on 16 vCPUs (AMD EPYC)."]}